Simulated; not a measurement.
{"formula": "FeIr4Zn2Ge", "space_group": "P4/mmm", "property": "magnetic ground state among collinear orders", "method": {"name": "r²SCAN", "program": "dft", "known_error": "On metals of V to Ni other than oxides and halides in our tests, it told rightly whether a magnet has a net moment or is an antiferromagnet in 82 of 96, made strong magnets' net moments 14% too large on average, and gave moments to 13 of 22 that have no magnetic order. Its competing phases and elements may have used any of our builds. Put on one zero, their energies agreed within 0.13 meV per atom in nine of ten, but about one magnetic run in fifty ended in another state."}, "notes": ["The moments are spins alone, and a site's is that within a sphere whose radius is about 0.4 of its atom's shortest bond.", "The values with spin–orbit coupling rest on a further run, with no atom moved and the spins started along c. All the others leave it out.", "The polarisation is averaged over about 0.1 eV.", "Moments that are too large can reverse the polarisation's sign, as they do in iron.", "r²SCAN puts the magnetic metals Cr, Fe and Co too low in energy beside many of their compounds, so one that has been made can seem unstable, most of all where that element is among its competing phases.", "In our tests r²SCAN made most magnetic metals' net moments too large, a few by over half. A weak moment can be several times too large, and even a large one may not be real."], "caution": "Some of these results are doubtful; see the notes after them.", "structure": {"cell": {"a": 4.252, "c": 6.007}, "sites": [["Fe", "1a", 0, 0, 0], ["Ir", "4i", 0, 0.5, 0.2536], ["Zn", "1b", 0, 0, 0.5], ["Zn", "1c", 0.5, 0.5, 0], ["Ge", "1d", 0.5, 0.5, 0.5]], "relaxed_in": "r²SCAN", "starting_structure": "a calculated one from the Open Quantum Materials Database"}, "values": {"magnetic_order": "ferromagnetic", "kind_of_order_is_decided_in_this_method": true, "net_moment_μB_per_formula_unit": 4.5, "magnetisation_T": 0.48, "site_moments_μB": {"Fe": 3.46, "Ir": 0.28}, "spin_polarisation_at_fermi_level_percent": 27, "with_spin_orbit": {"sizes_of_spin_moments_μB": {"Fe": 3.45, "Ir": 0.27}, "net_spin_moment_μB_per_formula_unit": 4.46}, "without_it_on_the_same_k_points": {"sizes_of_spin_moments_μB": {"Fe": 3.47, "Ir": 0.28}, "net_spin_moment_μB_per_formula_unit": 4.52}, "list_of_orders": [{"order": "parallel spins", "energy_meV_per_magnetic_atom": 0}, {"order": "spins opposed in none of the Fe–Fe pairs at 4.26 Å and half at 5.99 Å", "energy_meV_per_magnetic_atom": 23}, {"order": "spins opposed in none of the Fe–Fe pairs at 4.26 Å and all at 5.99 Å", "energy_meV_per_magnetic_atom": 50}, {"order": "spins opposed in all of the Fe–Fe pairs at 4.26 Å and none at 5.99 Å", "energy_meV_per_magnetic_atom": 72}]}, "ground_state": {"method": "r²SCAN", "program": "dft", "energy_above_hull_meV_per_atom": 7}, "notes_on_the_results": {"notes": ["By their coarse meshes of k-points, the list's energies can be several meV off.", "This is the lowest state found from eight collinear starts. The list's distances and energies, per Fe, are from rougher runs with fewer k-points, on the structure relaxed from parallel spins. With the full k-points, and relaxed only where that promised a gain, the best other state of short period (spins opposed in none of the pairs at 4.26 Å and all at 5.99 Å) lies 47 meV per Fe higher. An order that turns over less often, as with two layers up and two down, or unevenly, as with one spin in four, lies closer to parallel spins, at +24 meV per Fe with the full k-points, but isn't counted as the best other state. The list leaves out further states, from +97 up."]}}